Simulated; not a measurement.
{"formula": "Na2BaNpF8", "space_group": "I-4m2", "property": "orbital make-up of the electronic states", "method": {"name": "r²SCAN+U (U = 1 eV on Np), with Löwdin's projections of the states", "program": "dft", "known_error": "We haven't tested it with a U on an f shell, and without a U another choice of orbitals often changes a share by 10 to 60% of itself, and typically moves a centre by 0.1 eV, or by 0.3 for an early metal's d and 0.7 for a metal's p."}, "notes": ["The DFT code projects the states on free atoms' orbitals, made orthogonal by Löwdin's method, and our own script averages over energy, so counts and shares are approximate.", "A shell's centre is the mean energy of the middle 80% of its filled states, over all its element's atoms, and its marks are the means around their 10% and 90% points. Its count includes its share of the bonds, so a formally empty shell has one too.", "What a shell has below the lowest energy that is counted, as in the 2s bands of N, O and F, is left out, so its count can be short.", "Energies are from the valence-band top, and states are counted down to −12 eV, or −17 for Ba 5p. A shell may have gaps between its marks, so its centre is a mean and needn't be a level. Weight in a distant band can pull a mark far out, and the centre too.", "The U lowers the filled states of the shell that it acts on and raises the empty ones, so these figures depend on its size.", "In reality the 5f states of Np are much changed by spin–orbit coupling and by correlation, which are left out, so their figures are only a rough guide.", "The shares of the highest filled and the lowest empty state are means over any states that are degenerate with them. Those within 0.3 eV can differ, since a flatter band nearby can outweigh that state.", "The rest of the states lies in shells that aren't named, such as most elements' outer s, or in no orbital, as between the atoms. Most metals' empty p shells aren't projected on, so their neighbours' counts and shares take in part of that weight.", "The empty d shell of Ba is projected on for the shares, and not for the counts.", "The d shells of Ba and Np are wide enough to take in part of the neighbours' states, so their weight in the filled states can be too high.", "These states are calculated without spin–orbit coupling, which would split Ba 5p.", "The remaining notes are on the crystal's structure and ground state.", "The ground state's moments on neptunium are the spins alone, without the orbital moments that spin–orbit coupling brings. The real moments on neptunium, and their order, may be quite different, or they may vanish.", "With spin–orbit coupling a gap in r²SCAN+U is usually too narrow, so it needn't be nearer the real one than the gap without.", "r²SCAN+U can choose the wrong magnetic order, or give one to a crystal that really has none."], "caution": "The crystal's structure or ground state is in some doubt; see the notes after the results.", "values": {"filled_shells": {"Ba 5p": {"electrons_per_atom": 5.9, "centre_eV": -9.92, "lower_mark_eV": -10.0, "upper_mark_eV": -7.5}, "Np 6d": {"electrons_per_atom": 1.1, "centre_eV": -4.13, "lower_mark_eV": -4.4, "upper_mark_eV": -3.6}, "Np 5f": {"electrons_per_atom": 3.6, "centre_eV": -0.62, "lower_mark_eV": -3.5, "upper_mark_eV": 0.0}, "F 2p": {"electrons_per_atom": 5.6, "centre_eV": -3.09, "lower_mark_eV": -4.2, "upper_mark_eV": -2.2}}, "shares_within_0.3_eV_of_the_valence_band_top_percent": {"Np 5f": 88, "F 2p": 11, "the rest": 1}, "shares_within_0.3_eV_of_the_conduction_band_bottom_percent": {"Np 5f": 94, "F 2p": 5, "the rest": 1}, "shares_of_the_highest_filled_state_percent": {"Np 5f": 86, "F 2p": 13, "the rest": 1}, "shares_of_the_lowest_empty_state_percent": {"Np 5f": 94, "F 2p": 4, "the rest": 1}, "other_spins_edge_below_the_valence_band_top_eV": 1.91, "other_spins_edge_above_the_conduction_band_bottom_eV": 1.0, "top_and_bottom_have_opposite_spins": false}, "structure": {"cell": {"a": 5.659, "c": 11.604}, "sites": [["Na", "2a", 0, 0, 0], ["Na", "2c", 0, 0.5, 0.25], ["Ba", "2b", 0, 0, 0.5], ["Np", "2d", 0, 0.5, 0.75], ["F", "16j", 0.227, 0.2597, 0.863]], "relaxed_in": "r²SCAN+U (U = 1 eV on Np)", "starting_structure": "a calculated one from the Alexandria database"}, "ground_state": {"method": "r²SCAN+U", "program": "dft", "energy_above_hull_meV_per_atom": 24, "magnetic_order": "ferromagnetic", "kind_of_order_is_decided_in_this_method": false}, "notes_on_the_results": {"notes": ["The highest energy at which Ba 5p holds most of the states is −9.87 eV, and the next band begins 5.25 eV above that.", "The remaining notes are on the crystal's structure and ground state.", "The magnetic order is undecided, since the lowest states are too close to rank with confidence.", "The electrons with a U may settle in several states, and this is the lowest that a search found in this cell."]}, "run_times": {"this_property": ["r²SCAN+U single point with density of states, 2 runs (12 atoms, 5×5×5 k-mesh, 11×11×11 k-mesh for the density of states, spin-polarised): 45 to 67 s each on 16 vCPUs (Intel Xeon).", "Of these, the runs added for the analysis of the shells (methods run: r²SCAN+U) used 12 vCPU-minutes.", "Of these, the runs added for the analysis of the band edges (methods run: r²SCAN+U) used 18 vCPU-minutes.", "A calculation may also rest on runs that weren't added for it."]}}